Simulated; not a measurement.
{"film": "amorphous SiOₓ with x = 1.5", "guest": "Mo", "charge": "+1", "method": "Plane-wave PAW DFT in our DFT code, at Γ, in fixed periodic cells with one added atom of the guest. Many starts were proposed by a learned potential, and r²SCAN found every structure here, with a cutoff of 330 eV, coarse grids and a held total spin. Energies are single points at those structures, with a free spin and the program's search for lower electronic states, in r²SCAN, r²SCAN+rVV10 and PBEsol at 570 eV, and in HSE06 and DD-PBE0 at 510 eV. (The cutoffs are smooth, and the program's warnings quote their upper ends, 10% higher.) Another method may prefer another site, spin or path than r²SCAN's. DD-PBE0 is PBE0 with 1/ε∞ of exact exchange, here 0.39. A full shell with a wide gap was tested for a magnetic state only in r²SCAN. There is no spin–orbit coupling, and no thermal or zero-point term. A cell's highest filled and lowest empty Kohn–Sham levels are given where they lie at the guest, shifted for its images, which can put them outside the gap.", "cells": "The film is modelled by 5 periodic cells, with no surface, which were chosen from 12 for a low energy and a wide gap. Each was built from chosen groups, with no dangling bond, by Wooten, Winer and Weaire's bond switching on our own rough springs, at a chosen 2.2 g/cm³, so its chemistry is assumed, and a deposited film has more defects. The learned potential PET-MAD-S 1.6 then relaxed each, with or without a brief anneal, and kept whichever of 60 or more local disturbances lowered it, and r²SCAN+rVV10 relaxed it to zero stress. This record uses 2 of them.", "check_against_measurements": "This film and charge haven't been checked. In the method's main check, which it missed, singly charged ions' barriers in SiO₂ and As₂Se₃ were about a quarter too low. Six looser comparisons were from 56% too low to 31% too high, and four disputed or doubtful measurements were missed by factors of 2 to 9.", "known_errors": "Cells' barriers scatter by a median 21% of their mean. A missed chain leaves a barrier too high, and a missed site too low. Searched twice as hard from another seed, 11 barriers under 2.8 eV moved by a mean of 7% (37% at worst). Higher ones are usually too high: 11 moved by a mean of 12% (39% at worst), mostly downwards. The RPA, at r²SCAN's structures, differed from 113 full shells' barriers by a mean of 4%, and VASP's r²SCAN from 14 barriers by 1%. In cells four times as large, 9 barriers at charge +1 moved by a mean of 1.4%, and 3 other saddles weren't found again. Real films have rarer and deeper traps, and other defects, than a few small cells do.", "film_alone": {"atoms_in_a_cell": {"Si": 44, "O": 66}, "density_g_per_cm3": 2.22, "r²SCAN_permittivity_at_Γ_as_a_median_of_three_cells": {"static": 4.45, "optical": 2.58}, "gap_at_Γ_eV": {"r²SCAN": 3.25, "r²SCAN+rVV10": 3.2, "PBEsol": 2.83, "HSE06": 4.02, "DD-PBE0": 5.84}}, "definitions": "A cell's barrier is the highest top on the lowest chain of hops found that takes the guest from its lowest site to a site at least 10 Å away, and counts from the lowest site. The search, in r²SCAN, pulled the guest from the low sites in many directions, ran elastic bands between some of them, converged the saddles that mattered, and relaxed to both sides of each. The other methods were run only at the first site and r²SCAN's one or two highest tops, so they can miss their own highest. It's that atom's own barrier, with no field and no other defect. The charge is the whole cell's, and the barrier has no correction for its images. The film's strain energy is that of its atoms as they stand, with the guest taken away, over the untouched film. Its lasting change compares the last site with the first, each emptied and relaxed. Two of the film's atoms count as bonded up to 0.33 Å over their covalent radii's sum, unless both are Si, Ge, B or P and they share two or more N, O or C neighbours. A bond is listed as broken or made only if their distance also changes by over 0.5 Å, and a metal's contacts with metals, Si or Ge aren't listed.", "this_charge's_mean_energy_over_the_stablest_at_mid-gap_eV": {"HSE06": 1.12}, "mean_barrier_eV": {"r²SCAN": 1.96, "r²SCAN+rVV10": 1.98, "PBEsol": 2.14, "HSE06": 1.83, "DD-PBE0": 1.7}, "methods_spread_percent_of_r²SCAN's": 22, "methods_agree_on_the_cells'_order": true, "rates": {"about": "log₁₀ of the rate a second of such a move, from each method's mean barrier, with an assumed prefactor of 10¹³ a second, no field, and the film and the charge unchanged. An error of 0.2 eV is 1.5 powers of ten at 400 °C.", "100 °C": {"r²SCAN": -13.5, "r²SCAN+rVV10": -13.7, "PBEsol": -15.9, "HSE06": -11.7, "DD-PBE0": -10.0, "r²SCAN's_slowest_and_fastest_cells": [-26.0, -0.9]}, "400 °C": {"r²SCAN": -1.7, "r²SCAN+rVV10": -1.8, "PBEsol": -3.0, "HSE06": -0.7, "DD-PBE0": 0.3, "r²SCAN's_slowest_and_fastest_cells": [-8.6, 5.3]}}, "by_cell": {"cell 1": {"search": "181 pulls and 21 bands met 62 sites and 13 converged saddles, in 6,695 force calls, until nothing was left to try.", "barrier_eV": {"r²SCAN": 1.03, "r²SCAN+rVV10": 1.06, "PBEsol": 1.38, "HSE06": 0.89, "DD-PBE0": 0.77}, "r²SCAN": {"lowest_site": {"film's_bonds_changed": {"broken": {"Si–Si": 1, "Si–O": 1}, "made": {"Si–O": 1, "Si–Si": 1}}, "neighbours_Å": "O 2.15, O 2.21, Si 2.76", "cell's_moment_μB": 5.0, "guest's_Hirshfeld_moment_μB": 4.03, "highest_filled_level": {"over_the_film's_valence_edge_eV": 0.51, "share_on_the_guest": 0.43}, "lowest_empty_level": {"over_the_film's_valence_edge_eV": 2.01, "share_on_the_guest": 0.35}, "film's_strain_energy_eV": -0.24, "atoms_within_3.6_Å_of_the_guest_xyz": "O -0.97 1.39 1.32; O 0.84 -1.60 -1.28; Si 2.65 0.57 0.53; Si 2.47 -1.28 -0.99; O -2.69 -1.56 0.27; O -0.70 2.50 -1.78; Si 0.07 2.18 2.40; Si -2.66 1.58 1.14; O -1.52 -2.27 -1.97; Si 0.00 -2.39 -2.47; Si 1.95 2.74 1.20"}, "highest_top": {"distance_from_the_lowest_site_Å": 3.5, "film's_bonds_changed_since_then": "none", "neighbours_Å": "O 2.43, O 2.46", "cell's_moment_μB": 5.0, "guest's_Hirshfeld_moment_μB": 4.58, "highest_filled_level": {"over_the_film's_valence_edge_eV": 0.13, "share_on_the_guest": 0.85}, "lowest_empty_level": {"over_the_film's_valence_edge_eV": 1.55, "share_on_the_guest": 0.54}, "film's_strain_energy_eV": -0.41, "atoms_within_3.6_Å_of_the_guest_xyz": "O 2.04 0.84 -1.01; O 0.61 -2.28 0.68; O 1.40 2.42 0.80; O 2.37 -1.71 -1.19; Si 2.19 -2.42 0.26; Si 2.36 2.37 -0.51; O -0.57 -1.63 2.91; O -0.63 2.31 2.41; O -2.61 -1.39 -1.70; Si 2.96 -0.31 -1.77; Si -0.13 -2.90 2.03"}, "hops": [{"top_eV": 1.03, "neighbours_at_the_top_Å": "O 2.43, O 2.46", "next_site_eV": 0.43, "neighbours_there_Å": "O 2.19, O 2.21", "guest_moves_Å": 4.7, "film's_largest_move_Å": 0.4, "lesser_sites_passed": 2}, {"top_eV": 0.79, "top_is": "the highest point of a pull or a band, as no saddle converged", "neighbours_at_the_top_Å": "O 2.31, O 2.56, O 2.60", "next_site_eV": 0.67, "neighbours_there_Å": "O 2.35, O 2.39", "guest_moves_Å": 2.7, "film's_largest_move_Å": 0.4, "lesser_sites_passed": 1}, {"top_eV": 0.92, "neighbours_at_the_top_Å": "O 2.38, O 2.65, O 2.71, Si 2.76, O 2.78", "next_site_eV": 0.74, "neighbours_there_Å": "O 2.17, O 2.17, O 2.63", "guest_moves_Å": 3.4, "film's_largest_move_Å": 0.4, "lesser_sites_passed": 1}, {"top_eV": 0.89, "neighbours_at_the_top_Å": "O 2.25, O 2.43, O 2.78", "next_site_eV": 0.71, "neighbours_there_Å": "O 2.29, O 2.47, O 2.63", "guest_moves_Å": 2.0, "film's_largest_move_Å": 0.6}], "film's_bonds_changed_at_the_end": "none", "lasting_change_in_the_film_eV": 0.0}}, "cell 2": {"search": "9 paths that a learned potential proposed, 1075 pulls (275 of them drawing together atoms of the film that had lost a bond) and 14 bands met 281 sites and 106 converged saddles, in 39,351 force calls, of which the last 14,671 gained little or nothing.", "barrier_eV": {"r²SCAN": 2.89, "r²SCAN+rVV10": 2.91, "PBEsol": 2.91, "HSE06": 2.78, "DD-PBE0": 2.63}, "r²SCAN": {"lowest_site": {"film's_bonds_changed": {"broken": {"Si–Si": 1}}, "neighbours_Å": "Si 2.25, Si 2.35, O 2.46, Si 2.46, Si 2.51, O 2.53", "cell's_moment_μB": 1.0, "guest's_Hirshfeld_moment_μB": 0.72, "highest_filled_level": {"over_the_film's_valence_edge_eV": -0.7, "share_on_the_guest": 0.45}, "lowest_empty_level": {"over_the_film's_valence_edge_eV": 0.41, "share_on_the_guest": 0.5}, "film's_strain_energy_eV": 3.87, "atoms_within_3.6_Å_of_the_guest_xyz": "Si -0.80 0.06 -2.11; Si 0.53 -2.08 -0.97; O 2.38 0.54 0.32; Si 0.45 -1.62 1.80; Si -2.41 -0.66 0.26; O -0.58 2.46 0.07; O -0.22 1.63 2.40; Si 2.46 -0.33 1.76; O -1.28 1.61 -2.39; Si -1.61 2.72 -1.21; O -2.74 -0.82 1.89; Si -0.34 3.06 1.62; O 1.98 -2.56 -1.43; Si -1.58 -1.06 3.00; O -0.46 -3.29 -1.30"}, "highest_top": {"distance_from_the_lowest_site_Å": 10.0, "film's_bonds_changed_since_then": {"broken": {"Si–Si": 1}, "made": {"Si–Si": 1}}, "neighbours_Å": "O 2.20, Si 2.25, Si 2.33, Si 2.37, O 2.38", "cell's_moment_μB": 1.0, "guest's_Hirshfeld_moment_μB": 0.73, "highest_filled_level": {"over_the_film's_valence_edge_eV": -0.47, "share_on_the_guest": 0.61}, "lowest_empty_level": {"over_the_film's_valence_edge_eV": 0.9, "share_on_the_guest": 0.49}, "film's_strain_energy_eV": 3.09}, "hops": [{"top_eV": 1.84, "neighbours_at_the_top_Å": "Si 2.28, O 2.31, Si 2.45, O 2.45, Si 2.61, Si 2.96, Si 3.04", "next_site_eV": 0.89, "neighbours_there_Å": "O 2.17, Si 2.39, Si 2.57, Si 2.58, Si 2.74", "guest_moves_Å": 2.7, "film's_largest_move_Å": 1.4, "lesser_sites_passed": 2}, {"top_eV": 2.76, "neighbours_at_the_top_Å": "O 2.19, O 2.27, O 2.33, O 2.35, Si 2.42, Si 2.59, Si 2.83, Si 2.88", "next_site_eV": 2.01, "neighbours_there_Å": "O 2.18, O 2.29, O 2.35, O 2.43, Si 2.44, Si 2.48", "guest_moves_Å": 3.6, "film's_largest_move_Å": 1.9, "lesser_sites_passed": 5}, {"top_eV": 2.54, "neighbours_at_the_top_Å": "O 2.08, O 2.14, O 2.16, O 2.54, Si 2.54", "next_site_eV": 1.64, "neighbours_there_Å": "O 1.83, O 2.16, O 2.26, Si 2.54, O 2.69", "guest_moves_Å": 3.1, "film's_largest_move_Å": 1.0, "lesser_sites_passed": 2}, {"top_eV": 2.89, "neighbours_at_the_top_Å": "O 2.20, Si 2.25, Si 2.33, Si 2.37, O 2.38", "next_site_eV": 0.92, "neighbours_there_Å": "O 2.24, Si 2.28, Si 2.30, Si 2.32, Si 2.53, Si 2.92", "guest_moves_Å": 3.3, "film's_largest_move_Å": 0.9, "lesser_sites_passed": 6}, {"top_eV": 1.74, "top_is": "the highest point of a pull or a band, as no saddle converged", "neighbours_at_the_top_Å": "O 2.21, Si 2.24, Si 2.29, Si 2.40, Si 2.47", "next_site_eV": 1.12, "neighbours_there_Å": "O 2.15, O 2.20, Si 2.25, Si 2.48, O 2.69", "guest_moves_Å": 0.8, "film's_largest_move_Å": 1.2, "lesser_sites_passed": 2}, {"top_eV": 2.14, "neighbours_at_the_top_Å": "O 2.19, Si 2.33, O 2.40, O 2.42, Si 2.48, O 2.53, Si 2.56", "next_site_eV": 2.07, "neighbours_there_Å": "O 2.20, Si 2.22, O 2.38, O 2.55, Si 2.58, Si 2.61, Si 2.73", "guest_moves_Å": 0.9, "film's_largest_move_Å": 1.3}], "film's_bonds_changed_at_the_end": {"made": {"Si–Si": 1}}, "lasting_change_in_the_film_eV": 0.0}}}, "doubts": ["Some of these results are doubtful; see the notes after them."], "notes_on_the_results": {"doubts": ["At the highest top in cell 2, the state in HSE06 and DD-PBE0 has a moment of about 3 μB, but the structure was found with 1."]}, "run_times": ["further relaxations at one charge, in r²SCAN at the searches' cutoff, in our DFT code, 2 runs (111 atoms): 2,984 to 7,304 s each on 16 vCPUs (AMD EPYC, Intel Xeon).", "a stretch of the search for hops, in r²SCAN at the searches' cutoff, in our DFT code, 3 runs (111 atoms): 8,538 to 12,009 s each on 16 vCPUs (AMD EPYC, Intel Xeon).", "a stretch of the search for hops, in r²SCAN at the searches' cutoff, in our DFT code, 6 runs (111 atoms): 394 to 4,275 s each on one H100.", "bands that could complete a lower chain, in r²SCAN at the searches' cutoff, in our DFT code (111 atoms): 58 s on one H100.", "single points in r²SCAN, with the search for lower states, in our DFT code, 7 runs (110 to 111 atoms): 206 to 1,086 s each on 8 vCPUs (AMD EPYC 9755, Intel Xeon).", "single points in r²SCAN, then r²SCAN+rVV10, then PBEsol, with the search for lower states, in our DFT code, 6 runs (111 atoms): 190 to 584 s each on 8 vCPUs (AMD EPYC, AMD EPYC 9755, Intel Xeon).", "single points in HSE06, then DD-PBE0, with the search for lower states, in our DFT code, 6 runs (111 atoms): 31 to 45 s each on one H100.", "relaxations of the film with the guest taken out, in r²SCAN at the searches' cutoff, in our DFT code, 2 runs (110 atoms): 184 to 199 s each on 4 vCPUs (AMD EPYC, AMD EPYC 9755).", "searches for saddles and their ends with a learned potential, and not DFT, 2 runs (111 atoms): 554 to 601 s each on one shared H100.", "saddles from proposed paths, in r²SCAN at the searches' cutoff, in our DFT code (111 atoms): 861 s on one H100."]}